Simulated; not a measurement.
{"material": "amorphous Ga₆₅Al₂₉Sn₆ oxide", "family": "amorphous oxide semiconductors", "design": {"base": "Ga", "second": "Al", "second_percent": 29, "third": "Sn", "third_percent": 6, "fourth": null, "fourth_percent": 0}, "nominal_atomic_percent": {"Al": 11.46, "Ga": 25.69, "O": 60.47, "Sn": 2.37}, "method": "The learned potential PET-MAD-S 1.6 cooled 6 melts of about 100 atoms (starting temperature 3100 to 3800 K) at 67 to 210 K/ps, with its pressure corrected to DFT's, to 45% of their starting temperature, and then to 300 K in a few ps. r²SCAN+rVV10 then relaxed each glass's atoms and volume at 0 K. Springs kept the hot anions from pairing. So fast a quench leaves more disorder than a real glass has, and the composition may really crystallise or unmix. VASP then calculated the cells in r²SCAN+rVV10 at one k-point, without spin. A cell counts as relaxed if no force is over 0.15 eV/Å. A learned potential proposes how the ions follow a strain or a field, and directions in which it slides are pinned. That can leave one cell's modulus a fifth too high. The moduli are Voigt's averages, an upper bound. Neighbours are counted within 1.32 times the cation's usual distance to its three nearest anions, and their means are over the cations. The mean bond length averages each kind of bond's median. The formation energy is from the elements' crystals and molecules, whose runs had their own cutoff and k-meshes, with no correction. The electrons' responses are plain r²SCAN's. The spectrum is of independent electrons on a finer mesh, with the empty bands raised by HSE06's shift. Tauc's line is fitted where α is 30,000 to 200,000 per cm, and no gap is given where it ends well below the cells' lowest transitions. The index is at 633 nm, from ε∞ in a finite field, with that spectrum's dispersion.", "check_against_measurements": {"summary": "Against measurements on dense films and bulk glasses of oxides and oxynitrides, this method's mean error, and its root-mean-square error in a change, were: density 1% low and 5% (45 cases); Young's modulus 18% low and 21% (29 cases); index 1% high and 3% (34 cases); dielectric constant κ 3% low and 37% (76 cases); Tauc gap 13% low and 23% (31 cases, and 1 with no value). Over amorphous materials of all sorts, they were 1% high and 2% for 50 bond lengths, and 1% high and 13% for 53 coordination numbers. No formation energy or thermal conductivity was compared.", "properties": {"density": {"bar": "met", "least_change_taken_as_resolved": "12%"}, "Young's modulus": {"bar": "missed, with an error in a change of 21% (23% among films), against a bar of 11% and 64% for predicting no change", "least_change_taken_as_resolved": "26%"}, "refractive index": {"bar": "missed, with an error in a change of 4.1% among films, against a bar of 3.5% and 19% for predicting no change", "least_change_taken_as_resolved": "7%"}, "dielectric constant κ": {"bar": "missed, with an error in a change of 37% (45% among films), against a bar of 15% and 90% for predicting no change", "least_change_taken_as_resolved": "57%"}, "mean bond length": {"bar": "missed, with an error in a change of 2.7% among films, against a bar of 2% and 22% for predicting no change", "least_change_taken_as_resolved": "4%"}, "mean coordination number": {"bar": "missed, with an error in a change of 13% (15% among films), against a bar of 10% and 69% for predicting no change", "least_change_taken_as_resolved": "17%"}}}, "density_g_per_cm3": {"mean": 4.876, "standard_error": 0.029, "cells": 6}, "youngs_modulus_gpa": {"mean": 120.414, "standard_error": 6.036, "cells": 5}, "refractive_index": {"mean": 1.853, "standard_error": 0.008, "cells": 4}, "static_dielectric_constant": {"mean": 12.065, "standard_error": 1.076, "cells": 4}, "mean_coordination": {"mean": 4.729, "standard_error": 0.037, "cells": 6}, "mean_bond_length_angstrom": {"mean": 1.889, "standard_error": 0.004, "cells": 6}, "formation_energy_ev_per_atom": {"mean": -2.333, "standard_error": 0.01, "cells": 6}, "reuss_lower_bound_on_youngs_modulus_gpa": 92.501, "neighbours": {"Al": {"O": {"number": 4.681, "median_distance_angstrom": 1.816}}, "Ga": {"O": {"number": 4.647, "median_distance_angstrom": 1.901}}, "O": {"Al": {"number": 0.895, "median_distance_angstrom": 1.816}, "Ga": {"number": 1.97, "median_distance_angstrom": 1.901}, "Sn": {"number": 0.227, "median_distance_angstrom": 2.07}}, "Sn": {"O": {"number": 5.857, "median_distance_angstrom": 2.07}}}, "notes_on_the_results": {"remarks": ["1 of the 6 melts showed Bragg peaks at first, and ended amorphous only when cooled again, faster.", "Cell 3 gave no elastic constants. They came out unstable, which this method's noise can cause.", "HSE06's highest filled and lowest empty levels at Γ, which may be a defect's, lie 3.84, 3.68, 3.73, 3.75 eV apart in the cells. It puts the six levels on each side of the gap 1.24 eV further apart, on average, than r²SCAN does.", "No Tauc gap is given, since the fitted line ends below the cells' lowest transitions.", "The cells' own indices are 1.852, 1.850, 1.875, 1.836, and those cells' mean density is 4.892 g/cm³."]}, "run_times": ["melt and quench on the learned potential PET-MAD-S 1.6 (with VASP's single points, to correct its pressure), 6 runs (96 to 101 atoms): 2,041 to 4,672 s each on 16 vCPUs (AMD EPYC, Intel Xeon).", "r²SCAN+rVV10 relaxation in VASP, 6 runs (96 to 101 atoms): 486 to 1,425 s each on 16 vCPUs (AMD EPYC, Intel Xeon).", "r²SCAN response to a field in VASP, 4 runs (96 to 101 atoms): 906 to 1,727 s each on 16 vCPUs (AMD EPYC, Intel Xeon).", "r²SCAN+rVV10 force constants in VASP, 4 runs (96 to 101 atoms): 1,015 to 2,172 s each on 16 vCPUs (AMD EPYC, Intel Xeon).", "r²SCAN+rVV10 elastic constants in VASP, 5 runs (96 to 101 atoms): 1,501 to 2,741 s each on 16 vCPUs (AMD EPYC, Intel Xeon).", "HSE06 levels in VASP, 4 runs (96 to 101 atoms): 184 to 368 s each on 16 vCPUs (AMD EPYC, Intel Xeon).", "r²SCAN optical spectrum in VASP, 4 runs (96 to 101 atoms): 1,114 to 1,791 s each on 16 vCPUs (AMD EPYC, Intel Xeon).", "r²SCAN+rVV10 elastic constants in VASP, with no result: 1,768 s on 16 vCPUs (Intel Xeon)."]}